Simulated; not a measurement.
{"formula": "Al2Ge2O7", "space_group": "C2/m", "property": "large polarons", "method": {"name": "r²SCAN, by Fröhlich's model and Feynman's solution of it, from the band masses, the Born charges and the vibrations at Γ", "program": "dft", "known_error": "In our tests on six simple semiconductors and halides, the electrons' coupling lay within 20% of the value that follows from measurements in five (listed by Devreese, arXiv:cond-mat/0004497) and was half of it in CuCl (whose measured phonon we took from memory), and holes, edges of d or f bands and compounds of Pb, Bi or Po weren't tested."}, "notes": ["The remaining notes are on the crystal's structure and ground state.", "The gap in r²SCAN is typically 20 to 30% too narrow, by our tests."], "structure": {"cell": {"a": 5.969, "b": 8.294, "c": 4.853, "beta": 102.15}, "sites": [["Al", "4g", 0, 0.3116, 0], ["Ge", "4i", 0.25, 0, 0.39], ["O", "2c", 0, 0, 0.5], ["O", "4i", 0.43, 0, 0.7416], ["O", "8j", 0.2336, 0.1797, 0.1958]], "relaxed_in": "r²SCAN", "starting_structure": "a calculated one from the Open Quantum Materials Database"}, "values": {"electron_frohlich_coupling": null, "electron_polaron_binding_meV": null, "electron_polaron_mass_m_e": null, "hole_frohlich_coupling": null, "hole_polaron_binding_meV": null, "hole_polaron_mass_m_e": null, "mean_longitudinal_polar_phonon_meV": null}, "ground_state": {"method": "r²SCAN", "program": "dft", "energy_above_hull_meV_per_atom": 123, "magnetic_order": "none"}, "notes_on_the_results": {"notes": ["A vibration at Γ is imaginary, at 85i cm⁻¹, so the crystal would distort. That vibration's kinetic energy is 98% O. The model can't be solved with that vibration. ε∞, which doesn't depend on the vibrations, is 3.18.", "The remaining notes are on the crystal's structure and ground state.", "Another structure of this formula, a measured one (COD 1001676) in space group C2/c, lies 95 meV per atom below the crystal."]}, "run_times": {"this_property": ["r²SCAN DFPT Γ-point phonons, permittivity and Born charges with their ground state (11 atoms, 80 k-points, further k-points of its own for the field's response): 19 s on 16 vCPUs (AMD EPYC).", "r²SCAN single point with band energies, 5 runs (11 atoms, 80 k-points): from 4 s (bands at 1 k-point) to 7 s (bands at 105 k-points) on 4 vCPUs (AMD EPYC), summing to 23 s.", "r²SCAN single point with band energies (11 atoms, 80 k-points, bands at 197 k-points): 9 s on 16 vCPUs (Intel Xeon).", "Together these used 9.0 vCPU-minutes."]}}